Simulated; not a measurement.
{"formula": "Sc2HfRu2", "space_group": "Cmmm", "property": "optical response and colour of a metal", "method": {"name": "r²SCAN", "program": "dft", "known_error": "In our tests on 21 metals, its reflectance near 633 nm missed the measured one by 4 percentage points in the median, but by 19 to 28 in copper, TiN and AuAl₂, and in an earlier test by 38 in VN."}, "notes": ["The spectrum is that of independent particles, without local fields or spin–orbit coupling. The free electrons' damping isn't calculated, but taken as 0.1 eV. The transitions between bands are smeared by 0.1 eV, and their lifetimes, which would smooth peaks and dips, are left out.", "A reflectance is a flat surface's at normal incidence, and the colour is that of its mirror reflection in daylight. They and ε are means over polarisations. The film is free-standing and has that mean ε, and the sunlight is AM1.5G. The sphere is far smaller than the wavelength, and a value for a range is a mean over photon energy. The dip is the lowest clear local minimum from 390 to 750 nm, and its place is only rough.", "The lowest plasmon is taken as the first energy at which ε₁ rises through zero with an ε₂ under 2, or under 5 if that zero is sharp. The strongest peak of energy loss can lie far higher. Over 8 eV ε₁ often grazes zero, so the plasmon can be many eV wide, and another zero could have counted. Its energy hasn't been tested against measurement."], "structure": {"cell": {"a": 3.196, "b": 19.278, "c": 3.172}, "sites": [["Sc", "4i", 0, 0.166, 0], ["Hf", "2a", 0, 0, 0], ["Ru", "4j", 0, 0.415, 0.5]], "relaxed_in": "r²SCAN", "starting_structure": "a calculated one from the Alexandria database"}, "values": {"unscreened_plasma_energy_of_free_electrons_eV": 3.89, "least_unscreened_plasma_energy_over_polarisations_eV": 3.31, "polarisation_of_plasmon_and_onset": "along b", "lowest_plasmon_eV": 11.95, "interband_onset_eV": null, "reflectance_percent": {"450 nm": 41, "550 nm": 49, "633 nm": 55, "650 nm": 56}, "permittivity_at_633_nm": {"ε1": 0.85, "ε2": 24}, "dip_in_reflectance": {"wavelength_nm": 460, "reflectance_percent": 41}, "interband_ε2": {"0.5 eV": 21, "0.75 eV": 14, "1 eV": 16, "1.25 eV": 20, "1.5 eV": 22, "2 eV": 22, "3 eV": 14, "5 eV": 11}, "colour_CIELAB": {"L*": 76, "a*": 3, "b*": 8, "C*": 9}, "sunlight_absorbed_by_an_opaque_piece_percent": 48, "daylight_through_a_10_nm_film_percent": 26, "width_of_hyperbolic_range_eV": 0.04, "absorption_of_a_small_sphere_in_water_um2_per_um3": {"400 to 700 nm": 13, "700 to 1350 nm": 4.6}, "mean_interband_ε2_from_800_to_2500_nm": 18}, "ground_state": {"method": "r²SCAN", "program": "dft", "energy_above_hull_meV_per_atom": 77, "magnetic_order": "none"}, "notes_on_the_results": {"notes": ["The free electrons' plasma energy is 3.89 eV (3.6 along a, 4.7 along b and 3.3 along c). The plasmon is given for light polarised along b, where the crystal conducts best. That polarisation's ε₁ first rises through zero at 1.53 eV, but with an ε₂ of 14 that is too damped to count as a plasmon. The lowest zero that is sharp, or has little loss, is the plasmon at 11.95 eV.", "Up to 8 eV, the mean ε₂ of the transitions between bands has local peaks of 30 at 1.8 eV and 19 at 4.1 eV. For light polarised along b, the ε₂ of the transitions between bands is already over 1 at 0.3 eV, the lowest energy that is looked at, so no onset is given. A clear window, in which it stays under 1 just above the plasmon, is looked for only where the plasmon lies under 5 eV.", "At 633 nm, by axis, ε is 0.62 + 26i along a, 0.45 + 15i along b and 1.5 + 31i along c. Depending on the polarisation, it reflects 57% along a, 48% along b and 60% along c, a contrast of 12 points.", "The absorption of a small sphere of it in water has no strong, clear peak between 0.5 and 5 eV, but rises to 49 μm² per μm³ by 5 eV. The sphere's plasmon needs ε₁ near −3.5 and a small ε₂.", "From 0.62 eV to 1.53 eV, ε₁ is negative for one polarisation and positive for another, and that is the widest of several such stretches. But to count as hyperbolic it has to be larger in size than ε₂ in both, and no such range is 0.05 eV wide. Within that stretch it comes nearest at 0.73 eV, where ε is 5.3 + 14i along a, −33 + 31i along b and 10 + 9.2i along c."]}, "run_times": {"this_property": ["r²SCAN single point with independent-particle optics (5 atoms, 630 k-points, 315-point k-mesh for the optics, 96 bands, k·p interpolation between the k-points): 2.4 min on 4 vCPUs (Intel Xeon)."]}}